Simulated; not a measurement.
{"formula": "GeSi3O8", "space_group": "P3_221", "property": "core-level shift in X-ray photoemission", "of": {"line": "Si 2p", "reference": "silicon, in space group 227"}, "method": {"name": "r²SCAN without spin–orbit coupling, with a core electron taken out of one atom in a supercell of 72 atoms, and the valence electrons relaxed (ΔSCF). Our own script subtracts the reference crystal's result", "program": "VASP 6.6.1, with our DFT code and pydefect 0.10.1 for a charged supercell's images", "known_error": "In our tests on 16 lines of oxides with a gap, 11 shifts were 0.4 to 1.5 eV above the measured ones, by 1.1 on average, and the others, which were Ti's and those of the narrow-gap Bi₂O₂Se, were up to 0.8 below them."}, "notes": ["The hole leaves the supercell charged. The screening part includes a correction of +0.84 eV for its periodic images, with the electrons' permittivity of 2.5 that our DFT code gives in r²SCAN.", "Where Si is bonded to oxygen or fluorine, as here, its line is less sure than usual. In our tests on oxides, a second code's shifts differed from VASP's by 0.3 to 0.5 eV.", "Counted from the valence band's top, as the known error's measurements of such crystals are too, a shift tells as much of that top as of the atom's charge. Counted from the Fermi level, as most spectra are, the line would lie higher by up to that top's real distance from the conduction band. The top is r²SCAN's, whose error differs between kinds of state, so a small shift between two crystals with unlike tops may be the functional's.", "The reference is counted from its valence band's top, so the shift is higher than it would be from its Fermi level, by up to its gap. The reference's hole is corrected for its periodic images, and that is subtracted with it.", "The sites of Si are numbered as the structure lists them, and a value without a site is the mean over its atoms.", "A positive shift is a higher binding energy than the reference's. The initial-state part is from the level's depth in the ground state, and the screening part is positive where the hole is screened less well than in the reference. Satellites, vibrations and surfaces are left out.", "The level's depth is from the crystal's own cell, and the screening part from two runs of the supercell with the same settings, with the hole and without. There the hole's atom is a species of its own, and the others may have softer PAW files.", "The reference was calculated at its measured structure.", "The remaining notes are on the crystal's structure and ground state.", "The gap in r²SCAN is typically 20 to 30% too narrow, by our tests."], "structure": {"cell": {"a": 9.877, "c": 5.465}, "sites": [["Ge", "3a", 0.2359, 0, "2/3"], ["Si", "3a", 0.7296, 0, "2/3"], ["Si", "6c", 0.232, 0.5026, 0.6811], ["O", "6c", 0.0582, 0.8527, 0.5585], ["O", "6c", 0.0658, 0.3701, 0.5717], ["O", "6c", 0.1408, 0.7072, 0.2306], ["O", "6c", 0.2095, 0.6407, 0.7957]], "relaxed_in": "r²SCAN", "starting_structure": "an ordered model of a disordered alloy, made by putting other elements into a structure from the Materials Project or the Crystallography Open Database and relaxing it with the learned potential PET-OMat"}, "values": {"binding_energy_from_the_valence_band_top_eV": 99.74, "binding_energy_shift_eV": 0.95, "initial_state_part_eV": -1.66, "screening_part_eV": 2.61, "binding_energy_from_the_valence_band_top_by_site_eV": {"Si1": 99.68, "Si2": 99.77}, "binding_energy_shift_by_site_eV": {"Si1": 0.89, "Si2": 0.97}, "initial_state_part_by_site_eV": {"Si1": -1.7, "Si2": -1.65}, "screening_part_by_site_eV": {"Si1": 2.59, "Si2": 2.62}, "counted_from": "the valence band's top", "reference_counted_from": "the valence band's top"}, "ground_state": {"method": "r²SCAN", "program": "our DFT code", "energy_above_hull_meV_per_atom": 22, "magnetic_order": "none"}, "run_times": {"this_property": ["Our DFT code, r²SCAN DFPT permittivity and Born charges with their ground state (36 atoms, 36 k-points, 36-point k-mesh for the density and further k-points of its own for the field's response): 32 s on 16 vCPUs (AMD EPYC).", "Our DFT code, r²SCAN DFPT permittivity and Born charges with their ground state (2 atoms, 9×9×9 k-mesh, 9×9×9 k-mesh for the density and further k-points of its own for the field's response): 3 s on 4 vCPUs (AMD EPYC).", "pydefect, image-charge correction, 2 runs: 2 s each on 4 vCPUs (AMD EPYC).", "Its runs, timed or not, include those on its reference."]}}